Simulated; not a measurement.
{"material": "amorphous SiO₂/largely crystalline HfO₂ with an oxide layer of 50% Be and 50% Y", "family": "dipole layers between amorphous silica and largely crystalline hafnia", "design": {"dopant": "Be", "codopant": "Y", "share": 50}, "added_cations_1e14_per_cm2": {"Be": 3.63, "Y": 3.63}, "method": "Learned potentials made this structure. NEP89 quenched the two films, and PET-MAD relaxed them, and then, with every mass set to 25 u, melted the middle of the stack at 5000 K, held it at 3200 K for 4.5 ps, cooled it to 1400 K in 9 ps and then to 100 K, and relaxed it. r²SCAN at 500 eV (PAW, Γ point, dipole correction) then relaxed it for up to 12 steps, towards 0.12 eV/Å. Atoms tagged 0 stayed where the potentials put them, and those tagged 2 moved as one body. The undoped stacks' and crystalline oxides' values were calculated beforehand in the DFT code, with the same PAW files. A threshold shift is the vacuum step of a blank, which is the same stack with a layer of HfO₂, less this stack's.", "check_against_measurements": "This method missed its check: for six elements, differences between mean shifts were 0.32 V off, where 0.25 was allowed and predicting no change gives 0.44. That supports a large change's direction, and not its size. The other quantities are unchecked. No measured shift was compared for Be. Measured with Y alone, in other stacks: −0.14 V for 0.1 nm of its oxide, and −0.22 V for 0.7 nm (Zheng et al., IEEE Transactions on Electron Devices, 2022).", "limits": "There is no silicon channel, gate metal or fixed charge, and the layer was put at the interface by hand. The potentials have no explicit long-range electrostatics. PET-MAD's energies favour large dipoles more than r²SCAN's do, so it probably exaggerates differences between layers. The slab's free faces can set its gap. The melt's height is fixed by an assumed volume for each oxide, which the added thickness mostly repeats.", "note": "This is one small glass. Its step scatters from glass to glass by 0.6 to 1.2 V, depending on the layer, so only the mean of many is a prediction. A state's shares are as the DFT code divides it among the atoms, and another division would give other shares.", "zero_of_the_shifts": "The blank only adds HfO₂ to HfO₂, which should shift nothing, yet its vacuum step lies 0.26 ± 0.05 V from that of the stack with no layer, for an unknown cause. So the zero of these shifts is unsure by about that much, and those from the blank were mostly more negative than the measured ones. This layer's mean shift is negative from the blank and positive from the stack with no layer, so the calculation doesn't show which way it moves a threshold.", "threshold_shift_of_all_cells_V": {"mean": -0.148, "standard_error": 0.07, "cells": 128, "mean_from_the_stack_with_no_layer": 0.117}, "r2SCAN": {"vacuum_step_hafnia_less_silica_eV": -2.035, "slab_gap_eV": 3.81, "highest_filled_state_shares": {"O": 0.93, "Si": 0.03, "Hf": 0.02, "Be": 0.02, "Y": 0.0}, "lowest_empty_state_shares": {"O": 0.39, "Si": 0.0, "Hf": 0.61, "Be": 0.0, "Y": 0.0}, "threshold_shift_V": 1.07, "largest_force_left_eV_per_angstrom": 0.06, "dopants": {"Be": {"effective_coordination_number": 3.17, "oxygen_bond_angstrom": 1.581, "share_of_its_oxygens_on_Si": 0.55, "share_of_its_oxygens_on_Hf": 0.45}, "Y": {"effective_coordination_number": 5.83, "oxygen_bond_angstrom": 2.269, "share_of_its_oxygens_on_Si": 0.44, "share_of_its_oxygens_on_Hf": 0.5}}, "Si_O_Si_bridges": 42, "oxygens_on_one_Si": 12, "O_O_bonds": 0}, "HSE06_on_that_structure": {"vacuum_step_hafnia_less_silica_eV": -2.195, "slab_gap_eV": 4.864}, "structure_from_the_learned_potentials": {"cell_angstrom": [10.5, 10.5, 28.0], "elements": "O Si Si Si O O O Si O O O O O O O Si O O Si Si O O Si O O Si O O Si O Si O Si O Si O O O Si O O O O O Si Si O O O Si O O O O Si O O Si O O O O O Si O Si O Si Si Si O O O O Hf O O O Hf Hf O Hf O Hf Hf O O Hf O O O O Hf O O O O Hf Hf O O O Hf O O Hf O O O O Hf O Hf Hf O O Hf Hf Hf O O O O O O O O O Hf O O Hf Hf Hf Hf O O O O Hf O O O O Be Be O Be O O O O Y O O O Y O Y Y Be O", "tags": "000101011001010100111011011100010111100000010000100101010111101011000101121212111112222212121112122222221121222112121211212212111121221211222111111111111111111111", "positions_angstrom": [[7.743, 0.365, 5.38], [9.655, 6.299, 7.999], [7.18, 1.645, 6.256], [8.261, 6.776, 10.722], [1.966, 5.513, 5.583], [2.87, 4.04, 9.533], [10.245, 7.582, 7.214], [2.057, 9.151, 10.103], [1.389, 0.004, 10.707], [6.762, 8.245, 5.186], [7.498, 1.3, 7.834], [9.626, 1.227, 10.778], [8.402, 5.485, 7.349], [5.71, 9.828, 12.003], [0.429, 5.288, 7.921], [9.134, 0.917, 12.351], [3.124, 0.401, 6.607], [3.268, 7.054, 7.345], [0.569, 6.756, 11.5], [3.429, 3.323, 13.623], [7.029, 5.77, 10.645], [9.973, 4.476, 5.629], [5.431, 6.111, 10.977], [5.083, 4.792, 11.776], [5.882, 6.712, 7.174], [8.556, 4.503, 14.372], [7.426, 8.115, 10.891], [7.219, 10.406, 9.936], [1.796, 0.036, 7.477], [5.55, 1.588, 6.056], [4.544, 6.226, 7.932], [1.049, 7.93, 10.481], [3.195, 3.532, 8.023], [9.163, 6.801, 9.4], [1.982, 4.016, 10.868], [7.958, 1.809, 13.095], [10.039, 3.811, 14.188], [1.057, 1.199, 8.371], [6.973, 10.341, 8.382], [4.412, 6.795, 5.047], [4.245, 4.676, 7.549], [9.366, 8.758, 5.195], [4.045, 2.17, 8.132], [5.049, 3.447, 13.916], [7.913, 9.271, 5.775], [8.308, 4.665, 5.952], [7.144, 5.593, 5.148], [2.264, 9.379, 8.522], [2.71, 4.02, 12.322], [2.872, 6.86, 5.767], [5.365, 10.351, 8.024], [4.716, 6.4, 9.533], [7.734, 9.245, 7.424], [3.507, 8.968, 10.734], [6.051, 6.814, 5.562], [1.135, 2.661, 10.697], [7.751, 3.126, 5.926], [7.147, 9.606, 11.325], [10.44, 0.716, 13.306], [3.462, 9.459, 13.306], [1.192, 7.068, 12.953], [1.903, 3.441, 7.011], [1.026, 5.321, 10.916], [0.908, 4.65, 6.488], [2.442, 3.952, 14.863], [4.386, 8.872, 12.092], [0.64, 10.018, 6.506], [0.274, 8.526, 6.015], [4.538, 0.976, 7.174], [0.627, 1.281, 10.052], [1.712, 7.989, 5.377], [8.368, 9.979, 12.291], [7.788, 0.364, 15.604], [2.198, 5.75, 21.132], [10.271, 2.252, 18.781], [10.171, 2.255, 20.925], [1.704, 7.54, 15.488], [2.199, 9.251, 21.135], [4.749, 2.206, 18.766], [4.562, 5.817, 18.835], [5.141, 0.769, 14.586], [10.077, 5.574, 18.72], [0.716, 9.377, 17.284], [3.664, 9.249, 22.532], [6.329, 0.506, 21.43], [7.444, 2.258, 21.133], [4.916, 5.756, 20.948], [6.329, 7.504, 21.431], [9.568, 8.754, 14.622], [4.959, 0.503, 22.905], [6.348, 2.202, 17.236], [7.775, 4.006, 22.949], [10.043, 9.431, 18.811], [6.176, 3.982, 19.262], [0.889, 3.987, 19.242], [7.441, 9.256, 21.136], [8.945, 3.735, 18.487], [3.664, 2.249, 22.532], [8.921, 2.254, 22.513], [10.213, 7.505, 22.88], [7.773, 0.507, 22.948], [10.17, 5.754, 20.925], [3.663, 5.75, 22.53], [4.916, 9.255, 20.949], [0.493, 7.468, 19.103], [6.655, 1.877, 14.646], [2.516, 7.499, 22.949], [8.32, 8.912, 17.994], [2.516, 4.0, 22.948], [4.96, 7.501, 22.906], [1.084, 0.5, 21.413], [8.347, 6.078, 17.852], [2.252, 0.428, 17.364], [1.084, 3.999, 21.41], [7.405, 4.593, 13.278], [2.516, 0.499, 22.953], [7.223, 4.198, 17.542], [8.921, 5.753, 22.513], [2.005, 7.543, 17.45], [3.694, 3.964, 18.986], [10.215, 4.001, 22.881], [7.437, 8.065, 15.434], [10.212, 0.504, 22.881], [4.96, 4.003, 22.907], [6.002, 7.483, 19.239], [4.917, 2.256, 20.95], [3.488, 2.094, 17.147], [5.858, 9.286, 17.321], [4.548, 9.194, 18.887], [3.396, 7.508, 19.195], [2.199, 2.248, 21.135], [6.97, 7.523, 17.312], [1.084, 7.501, 21.411], [8.92, 9.254, 22.513], [7.212, 0.279, 17.595], [7.443, 5.755, 21.134], [0.65, 5.609, 17.059], [8.921, 0.775, 18.566], [7.774, 7.504, 22.947], [6.329, 4.005, 21.431], [10.169, 9.254, 20.925], [0.774, 2.136, 17.008], [0.911, 0.54, 19.258], [3.582, 0.492, 19.041], [8.74, 7.472, 14.813], [3.664, 0.428, 14.151], [4.991, 7.347, 12.0], [8.261, 9.439, 15.102], [7.782, 3.668, 15.606], [2.147, 0.256, 15.318], [9.106, 6.002, 14.806], [9.454, 6.667, 11.823], [0.89, 5.706, 14.669], [3.244, 9.152, 17.291], [2.953, 1.786, 13.546], [6.107, 0.516, 19.307], [2.334, 3.964, 17.292], [3.25, 5.934, 17.265], [0.942, 2.067, 14.628], [1.197, 9.117, 14.087], [5.932, 4.366, 12.934], [5.898, 5.729, 17.203]]}, "structure_after_r2SCAN": {"cell_angstrom": [10.5, 10.5, 28.0], "elements": "O Si Si Si O O O Si O O O O O O O Si O O Si Si O O Si O O Si O O Si O Si O Si O Si O O O Si O O O O O Si Si O O O Si O O O O Si O O Si O O O O O Si O Si O Si Si Si O O O O Hf O O O Hf Hf O Hf O Hf Hf O O Hf O O O O Hf O O O O Hf Hf O O O Hf O O Hf O O O O Hf O Hf Hf O O Hf Hf Hf O O O O O O O O O Hf O O Hf Hf Hf Hf O O O O Hf O O O O Be Be O Be O O O O Y O O O Y O Y Y Be O", "tags": "000101011001010100111011011100010111100000010000100101010111101011000101121212111112222212121112122222221121222112121211212212111121221211222111111111111111111111", "positions_angstrom": [[7.743, 0.365, 5.38], [9.655, 6.299, 7.999], [7.18, 1.645, 6.256], [8.304, 6.714, 10.708], [1.966, 5.513, 5.583], [2.843, 4.022, 9.529], [10.245, 7.582, 7.214], [2.112, 9.025, 10.072], [1.493, -0.118, 10.708], [6.762, 8.245, 5.186], [7.498, 1.3, 7.834], [9.72, 1.051, 10.749], [8.402, 5.485, 7.349], [5.75, 9.658, 11.904], [0.429, 5.288, 7.921], [9.268, 0.689, 12.311], [3.124, 0.401, 6.607], [3.268, 7.054, 7.345], [0.599, 6.656, 11.427], [3.717, 3.076, 13.428], [7.127, 5.654, 10.606], [9.973, 4.476, 5.629], [5.523, 5.923, 10.93], [5.24, 4.557, 11.688], [5.882, 6.712, 7.174], [8.891, 4.169, 14.085], [7.422, 8.034, 10.717], [7.267, 10.407, 9.931], [1.796, 0.036, 7.477], [5.55, 1.588, 6.056], [4.544, 6.226, 7.932], [1.102, 7.782, 10.367], [3.195, 3.532, 8.023], [9.253, 6.748, 9.431], [1.999, 3.91, 10.879], [8.132, 1.624, 13.026], [10.368, 3.466, 13.86], [1.057, 1.199, 8.371], [6.973, 10.341, 8.382], [4.412, 6.795, 5.047], [4.245, 4.676, 7.549], [9.366, 8.758, 5.195], [4.045, 2.17, 8.132], [5.343, 3.154, 13.735], [7.913, 9.271, 5.775], [8.308, 4.665, 5.952], [7.144, 5.593, 5.148], [2.264, 9.379, 8.522], [2.806, 3.952, 12.314], [2.872, 6.86, 5.767], [5.365, 10.351, 8.024], [4.772, 6.306, 9.53], [7.734, 9.245, 7.424], [3.571, 8.734, 10.649], [6.051, 6.814, 5.562], [1.25, 2.498, 10.776], [7.751, 3.126, 5.926], [7.198, 9.503, 11.251], [10.575, 0.418, 13.239], [3.587, 9.199, 13.213], [1.359, 6.92, 12.814], [1.903, 3.441, 7.011], [0.945, 5.138, 10.967], [0.908, 4.65, 6.488], [2.798, 3.598, 14.748], [4.478, 8.643, 11.988], [0.64, 10.018, 6.506], [0.274, 8.526, 6.015], [4.538, 0.976, 7.174], [0.718, 1.159, 10.06], [1.712, 7.989, 5.377], [8.426, 9.777, 12.251], [8.048, -0.058, 15.324], [2.686, 5.331, 20.841], [10.71, 1.844, 18.512], [10.659, 1.836, 20.635], [2.176, 7.089, 15.251], [2.687, 8.832, 20.844], [5.222, 1.81, 18.487], [5.032, 5.409, 18.561], [5.32, 0.474, 14.467], [10.53, 5.161, 18.433], [1.132, 8.997, 16.915], [4.152, 8.83, 22.242], [6.817, 0.088, 21.14], [7.932, 1.839, 20.842], [5.404, 5.337, 20.658], [6.817, 7.086, 21.14], [9.847, 8.394, 14.387], [5.447, 0.084, 22.614], [6.776, 1.792, 16.911], [8.263, 3.588, 22.658], [10.51, 9.014, 18.482], [6.656, 3.546, 18.982], [1.35, 3.576, 18.975], [7.929, 8.837, 20.845], [9.413, 3.332, 18.202], [4.152, 1.83, 22.242], [9.409, 1.836, 22.222], [10.702, 7.086, 22.589], [8.261, 0.089, 22.657], [10.658, 5.335, 20.635], [4.151, 5.331, 22.24], [5.404, 8.836, 20.658], [0.962, 7.072, 18.808], [6.835, 1.554, 14.588], [3.004, 7.08, 22.658], [8.78, 8.491, 17.669], [3.004, 3.581, 22.658], [5.448, 7.082, 22.615], [1.573, 0.081, 21.123], [8.792, 5.672, 17.585], [2.7, 0.07, 17.13], [1.572, 3.581, 21.12], [7.696, 4.382, 13.054], [3.004, 0.08, 22.663], [7.697, 3.828, 17.272], [9.409, 5.335, 22.222], [2.474, 7.114, 17.187], [4.17, 3.564, 18.738], [10.703, 3.582, 22.59], [7.727, 7.636, 15.095], [10.7, 0.086, 22.59], [5.448, 3.584, 22.616], [6.478, 7.068, 18.956], [5.405, 1.838, 20.659], [3.938, 1.711, 16.914], [6.296, 8.861, 17.06], [4.995, 8.787, 18.612], [3.863, 7.099, 18.938], [2.687, 1.83, 20.844], [7.408, 7.106, 16.997], [1.572, 7.082, 21.12], [9.408, 8.835, 22.222], [7.676, -0.166, 17.321], [7.931, 5.336, 20.843], [1.09, 5.196, 16.793], [9.396, 0.347, 18.256], [8.262, 7.085, 22.657], [6.817, 3.586, 21.141], [10.658, 8.836, 20.635], [1.2, 1.77, 16.766], [1.382, 0.114, 18.962], [4.056, 0.096, 18.79], [9.06, 7.084, 14.472], [3.851, 0.168, 13.986], [5.092, 7.129, 11.98], [8.5, 9.045, 14.75], [8.162, 3.346, 15.348], [2.528, 0.033, 15.1], [9.503, 5.635, 14.573], [9.488, 6.681, 11.829], [1.288, 5.331, 14.35], [3.655, 8.77, 17.044], [3.23, 1.551, 13.23], [6.587, 0.12, 19.021], [2.763, 3.573, 17.055], [3.714, 5.528, 17.015], [1.248, 1.766, 14.379], [1.467, 8.79, 14.119], [6.225, 4.084, 12.748], [6.343, 5.32, 16.927]]}, "run_times": ["melt and quench of 2 cells with the learned potential PET-MAD, 64 runs (162 atoms): 2,547 to 5,842 s each on 4 vCPUs (AMD EPYC, Intel Xeon).", "r²SCAN relaxation, 128 runs (162 atoms): 96 to 943 s each on 16 vCPUs (AMD EPYC, Intel Xeon).", "HSE06 single point, 4 runs (162 atoms): 410 to 901 s each on 16 vCPUs (AMD EPYC, Intel Xeon)."]}